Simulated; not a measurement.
{"material": "amorphous SiO₂/largely crystalline HfO₂ with an oxide layer of 75% Ce and 25% V", "family": "dipole layers between amorphous silica and largely crystalline hafnia", "design": {"dopant": "V", "codopant": "Ce", "share": 75}, "added_cations_1e14_per_cm2": {"Ce": 5.44, "V": 1.81}, "method": "Learned potentials made this structure. NEP89 quenched the two films, and PET-MAD relaxed them, and then, with every mass set to 25 u, melted the middle of the stack at 5000 K, held it at 3200 K for 4.5 ps, cooled it to 1400 K in 9 ps and then to 100 K, and relaxed it. r²SCAN at 500 eV (PAW, Γ point, dipole correction) then relaxed it for up to 12 steps, towards 0.12 eV/Å. Atoms tagged 0 stayed where the potentials put them, and those tagged 2 moved as one body. The undoped stacks' and crystalline oxides' values were calculated beforehand in the DFT code, with the same PAW files. A threshold shift is the vacuum step of a blank, which is the same stack with a layer of HfO₂, less this stack's.", "check_against_measurements": "This method missed its check: for six elements, differences between mean shifts were 0.32 V off, where 0.25 was allowed and predicting no change gives 0.44. That supports a large change's direction, and not its size. The other quantities are unchecked. No measured shift was compared for Ce. No measured shift was compared for V.", "limits": "There is no silicon channel, gate metal or fixed charge, and the layer was put at the interface by hand. The potentials have no explicit long-range electrostatics. PET-MAD's energies favour large dipoles more than r²SCAN's do, so it probably exaggerates differences between layers. The slab's free faces can set its gap. The melt's height is fixed by an assumed volume for each oxide, which the added thickness mostly repeats.", "note": "This is one small glass. Its step scatters from glass to glass by 0.6 to 1.2 V, depending on the layer, so only the mean of many is a prediction. A state's shares are as the DFT code divides it among the atoms, and another division would give other shares.", "zero_of_the_shifts": "The blank only adds HfO₂ to HfO₂, which should shift nothing, yet its vacuum step lies 0.26 ± 0.05 V from that of the stack with no layer, for an unknown cause. So the zero of these shifts is unsure by about that much, and those from the blank were mostly more negative than the measured ones.", "threshold_shift_of_all_cells_V": {"mean": -0.461, "standard_error": 0.061, "cells": 122, "mean_from_the_stack_with_no_layer": -0.198}, "r2SCAN": {"vacuum_step_hafnia_less_silica_eV": -1.29, "slab_gap_eV": 1.284, "highest_filled_state_shares": {"O": 0.89, "Si": 0.0, "Hf": 0.03, "V": 0.0, "Ce": 0.07}, "lowest_empty_state_shares": {"O": 0.04, "Si": 0.0, "Hf": 0.0, "V": 0.0, "Ce": 0.96}, "threshold_shift_V": -0.501, "largest_force_left_eV_per_angstrom": 0.09, "dopants": {"Ce": {"effective_coordination_number": 4.76, "oxygen_bond_angstrom": 2.231, "share_of_its_oxygens_on_Si": 0.5, "share_of_its_oxygens_on_Hf": 0.33}, "V": {"effective_coordination_number": 3.98, "oxygen_bond_angstrom": 1.733, "share_of_its_oxygens_on_Si": 0.33, "share_of_its_oxygens_on_Hf": 0.44}}, "Si_O_Si_bridges": 40, "oxygens_on_one_Si": 16, "O_O_bonds": 0}, "structure_from_the_learned_potentials": {"cell_angstrom": [10.5, 10.5, 30.0], "elements": "O O Si O Si O Si O O O O Si O Si O O Si O O O O O O Si O O O O Si O O O Si Si Si O O Si O O Si O Si O O Si Si O O Si O Si Si O Si Si O O O O O O O O O O O Si O O Si Si Hf O O Hf O Hf Hf O O O O O O Hf O Hf O O O O O Hf Hf O Hf Hf O O Hf Hf O O Hf Hf Hf O O Hf O Hf O O O O O O Hf Hf O O O Hf O Hf O O O O O O O O O O O O Hf O O O Hf Hf V O Ce O Ce O O Ce O O O O O O Ce Ce O O O O V O O O Ce", "tags": "1110001100010010101011111100111101111010010011000101000010111001101101012222221122122222112122221221112112112121112222121212112111211111211211211111111111111111111111111", "positions_angstrom": [[7.185, 2.919, 10.626], [3.706, 5.634, 10.018], [1.07, 7.084, 11.611], [10.055, 2.446, 9.208], [4.059, 4.326, 6.258], [10.076, 6.903, 8.05], [5.024, 6.366, 10.587], [5.72, 2.426, 12.968], [9.13, 8.247, 6.171], [6.52, 6.773, 8.013], [8.006, 0.011, 6.103], [1.656, 1.419, 12.187], [5.602, 4.932, 6.192], [1.937, 6.441, 5.95], [1.418, 7.394, 10.003], [5.473, 0.71, 6.841], [0.734, 4.16, 12.761], [7.048, 4.171, 8.245], [0.202, 0.759, 12.502], [9.766, 10.467, 7.956], [9.046, 0.385, 10.411], [5.326, 7.839, 9.859], [4.24, 0.311, 10.321], [3.274, 1.46, 9.741], [7.633, 4.19, 12.779], [7.708, 7.258, 12.98], [3.003, 5.303, 5.412], [2.064, 6.485, 7.575], [9.194, 0.455, 12.013], [5.906, 7.683, 15.07], [1.33, 4.376, 9.441], [5.261, 9.886, 13.045], [3.913, 1.186, 6.685], [8.532, 7.956, 11.78], [7.415, 4.311, 9.826], [1.893, 8.137, 12.539], [10.113, 9.477, 15.271], [9.46, 9.825, 6.466], [8.997, 4.778, 9.752], [7.665, 1.368, 8.298], [1.809, 9.397, 6.208], [7.891, 7.97, 10.26], [6.841, 5.403, 7.19], [6.835, 9.361, 8.217], [9.973, 7.289, 11.629], [10.342, 3.845, 9.953], [6.793, 7.977, 9.072], [0.389, 10.054, 5.682], [3.007, 0.001, 5.975], [3.562, 5.576, 15.523], [3.948, 2.685, 5.966], [2.99, 4.386, 9.261], [1.074, 7.456, 8.411], [0.328, 6.162, 5.645], [9.141, 1.09, 8.972], [9.542, 6.713, 6.523], [1.822, 2.93, 12.788], [3.537, 4.511, 7.739], [10.456, 4.291, 14.177], [1.85, 1.332, 10.555], [2.849, 0.515, 12.821], [3.166, 1.264, 8.13], [1.465, 8.93, 7.77], [4.172, 5.086, 14.132], [1.356, 5.578, 12.196], [2.218, 7.992, 5.446], [8.745, 9.448, 12.48], [7.16, 2.735, 12.282], [8.254, 5.712, 6.41], [3.641, 3.048, 9.921], [6.946, 0.243, 7.347], [6.706, 0.491, 17.237], [9.888, 8.926, 24.15], [2.884, 2.429, 22.582], [8.133, 4.833, 24.577], [8.137, 1.019, 23.062], [9.882, 2.431, 22.579], [4.635, 1.019, 23.065], [4.784, 7.146, 19.166], [3.454, 9.615, 15.231], [2.885, 7.677, 22.565], [1.136, 10.071, 24.582], [8.16, 10.342, 20.403], [8.139, 10.075, 24.583], [9.886, 5.15, 22.763], [6.387, 8.928, 24.154], [6.385, 10.404, 22.773], [1.138, 6.265, 23.045], [2.076, 4.916, 15.823], [4.406, 8.719, 20.351], [4.633, 10.075, 24.588], [5.91, 0.344, 18.699], [9.891, 7.677, 22.562], [2.887, 3.682, 24.163], [6.386, 3.686, 24.158], [8.134, 2.389, 24.534], [2.87, 4.741, 20.498], [9.884, 3.684, 24.161], [9.888, 10.404, 22.767], [7.145, 1.946, 16.742], [4.565, 2.075, 19.311], [6.394, 3.823, 17.126], [4.637, 2.387, 24.539], [4.708, 0.686, 20.947], [2.824, 3.256, 16.833], [1.136, 1.018, 23.061], [9.981, 4.498, 20.606], [2.86, 0.88, 18.99], [1.136, 7.629, 24.521], [8.124, 6.47, 18.585], [1.136, 4.827, 24.579], [2.752, 10.128, 20.516], [10.045, 5.659, 18.908], [0.926, 7.188, 16.989], [6.386, 5.151, 22.757], [8.139, 7.635, 24.516], [6.381, 2.43, 22.578], [2.888, 5.148, 22.765], [6.177, 9.718, 20.427], [8.137, 6.268, 23.043], [8.092, 5.488, 20.792], [4.638, 4.832, 24.579], [6.424, 3.076, 19.246], [2.886, 8.926, 24.153], [0.934, 2.898, 17.396], [1.036, 7.124, 18.999], [1.132, 2.384, 24.535], [6.157, 5.593, 18.77], [4.374, 4.868, 16.76], [10.362, 0.294, 18.708], [6.388, 7.68, 22.564], [1.219, 0.829, 20.996], [4.795, 6.882, 12.086], [1.123, 6.028, 20.909], [8.045, 10.034, 17.523], [6.716, 4.664, 15.35], [4.64, 7.634, 24.516], [4.722, 5.984, 20.922], [6.232, 4.504, 20.583], [2.886, 10.402, 22.769], [8.232, 4.719, 17.481], [1.271, 3.549, 20.735], [4.636, 6.266, 23.044], [0.926, 2.089, 19.28], [4.718, 8.607, 15.865], [8.356, 7.205, 16.746], [3.954, 9.208, 11.759], [8.163, 1.505, 12.652], [10.18, 5.206, 16.089], [10.292, 3.612, 11.546], [9.609, 2.863, 19.676], [8.33, 8.408, 15.054], [9.522, 8.176, 19.084], [6.738, 8.02, 19.422], [3.375, 7.187, 15.519], [6.378, 5.429, 10.49], [5.916, 10.19, 16.022], [4.496, 3.506, 20.858], [1.323, 8.3, 15.088], [4.552, 1.128, 14.302], [4.594, 8.29, 17.517], [2.921, 6.217, 19.018], [4.702, 2.416, 17.321], [2.958, 3.424, 18.925], [9.06, 9.845, 18.98], [1.681, 8.782, 19.683], [3.082, 2.117, 15.215], [10.13, 6.959, 14.705], [6.193, 5.534, 13.571]]}, "structure_after_r2SCAN": {"cell_angstrom": [10.5, 10.5, 30.0], "elements": "O O Si O Si O Si O O O O Si O Si O O Si O O O O O O Si O O O O Si O O O Si Si Si O O Si O O Si O Si O O Si Si O O Si O Si Si O Si Si O O O O O O O O O O O Si O O Si Si Hf O O Hf O Hf Hf O O O O O O Hf O Hf O O O O O Hf Hf O Hf Hf O O Hf Hf O O Hf Hf Hf O O Hf O Hf O O O O O O Hf Hf O O O Hf O Hf O O O O O O O O O O O O Hf O O O Hf Hf V O Ce O Ce O O Ce O O O O O O Ce Ce O O O O V O O O Ce", "tags": "1110001100010010101011111100111101111010010011000101000010111001101101012222221122122222112122221221112112112121112222121212112111211111211211211111111111111111111111111", "positions_angstrom": [[7.241, 2.898, 10.589], [3.727, 5.636, 10.019], [1.135, 7.068, 11.571], [10.055, 2.446, 9.208], [4.059, 4.326, 6.258], [10.076, 6.903, 8.05], [5.038, 6.366, 10.591], [5.82, 2.532, 12.924], [9.13, 8.247, 6.171], [6.52, 6.773, 8.013], [8.006, 0.011, 6.103], [1.734, 1.411, 12.157], [5.602, 4.932, 6.192], [1.937, 6.441, 5.95], [1.482, 7.388, 9.98], [5.473, 0.71, 6.841], [0.813, 4.149, 12.717], [7.048, 4.171, 8.245], [0.276, 0.766, 12.484], [9.766, 10.467, 7.956], [9.085, 0.372, 10.401], [5.335, 7.837, 9.854], [4.314, 0.338, 10.304], [3.317, 1.462, 9.728], [7.824, 4.177, 12.689], [7.8, 7.257, 12.9], [3.003, 5.303, 5.412], [2.064, 6.485, 7.575], [9.276, 0.452, 11.992], [6.119, 7.738, 14.956], [1.351, 4.375, 9.42], [5.409, 9.971, 12.976], [3.913, 1.186, 6.685], [8.616, 7.959, 11.714], [7.445, 4.309, 9.818], [1.958, 8.125, 12.491], [10.297, 9.488, 15.122], [9.46, 9.825, 6.466], [9.02, 4.786, 9.742], [7.665, 1.368, 8.298], [1.809, 9.397, 6.208], [7.92, 7.978, 10.232], [6.841, 5.403, 7.19], [6.835, 9.361, 8.217], [10.042, 7.274, 11.558], [10.364, 3.847, 9.934], [6.793, 7.977, 9.072], [0.389, 10.054, 5.682], [3.007, 0.001, 5.975], [3.733, 5.6, 15.352], [3.948, 2.685, 5.966], [3.009, 4.384, 9.262], [1.074, 7.456, 8.411], [0.328, 6.162, 5.645], [9.141, 1.09, 8.972], [9.542, 6.713, 6.523], [1.913, 2.93, 12.727], [3.537, 4.511, 7.739], [10.565, 4.272, 14.142], [1.896, 1.302, 10.53], [2.933, 0.517, 12.785], [3.166, 1.264, 8.13], [1.465, 8.93, 7.77], [4.342, 4.996, 14.01], [1.43, 5.568, 12.154], [2.218, 7.992, 5.446], [8.856, 9.432, 12.444], [7.274, 2.736, 12.24], [8.254, 5.712, 6.41], [3.669, 3.051, 9.92], [6.946, 0.243, 7.347], [6.868, 0.542, 17.066], [10.087, 9.092, 23.96], [3.084, 2.595, 22.391], [8.332, 4.999, 24.387], [8.336, 1.185, 22.872], [10.082, 2.597, 22.388], [4.834, 1.185, 22.875], [4.971, 7.22, 18.994], [3.59, 9.606, 15.02], [3.084, 7.843, 22.375], [1.335, 10.237, 24.392], [8.346, 10.427, 20.185], [8.338, 10.241, 24.392], [10.086, 5.316, 22.572], [6.586, 9.094, 23.964], [6.584, 10.57, 22.582], [1.337, 6.431, 22.855], [2.245, 4.963, 15.64], [4.597, 8.816, 20.156], [4.832, 10.24, 24.397], [6.089, 0.418, 18.531], [10.09, 7.843, 22.372], [3.086, 3.848, 23.973], [6.585, 3.852, 23.968], [8.333, 2.555, 24.344], [3.063, 4.819, 20.336], [10.084, 3.849, 23.97], [10.087, 10.57, 22.576], [7.302, 2.0, 16.567], [4.748, 2.141, 19.127], [6.578, 3.886, 16.992], [4.837, 2.553, 24.348], [4.899, 0.788, 20.764], [2.974, 3.34, 16.689], [1.336, 1.184, 22.87], [10.17, 4.605, 20.458], [3.055, 0.938, 18.785], [1.335, 7.795, 24.33], [8.298, 6.553, 18.489], [1.336, 4.993, 24.388], [2.942, 10.218, 20.324], [10.233, 5.75, 18.755], [1.126, 7.157, 16.847], [6.585, 5.316, 22.567], [8.338, 7.801, 24.326], [6.581, 2.596, 22.388], [3.087, 5.313, 22.574], [6.362, 9.798, 20.273], [8.336, 6.434, 22.853], [8.277, 5.591, 20.619], [4.837, 4.998, 24.388], [6.614, 3.139, 19.09], [3.085, 9.092, 23.962], [1.048, 3.131, 17.265], [1.246, 7.203, 18.845], [1.331, 2.55, 24.345], [6.343, 5.659, 18.613], [4.537, 4.95, 16.625], [10.532, 0.404, 18.52], [6.587, 7.846, 22.374], [1.416, 0.941, 20.802], [4.831, 6.914, 12.08], [1.32, 6.146, 20.734], [8.21, 10.083, 17.32], [6.944, 4.741, 15.257], [4.839, 7.8, 24.326], [4.92, 6.078, 20.753], [6.419, 4.571, 20.43], [3.085, 10.568, 22.579], [8.442, 4.75, 17.386], [1.446, 3.658, 20.578], [4.836, 6.432, 22.853], [1.081, 2.198, 19.133], [4.888, 8.649, 15.69], [8.521, 7.23, 16.656], [4.059, 9.226, 11.759], [8.228, 1.479, 12.64], [10.347, 5.159, 16.085], [10.348, 3.605, 11.523], [9.782, 2.966, 19.532], [8.523, 8.386, 14.927], [9.723, 8.27, 18.927], [6.922, 8.096, 19.265], [3.581, 7.209, 15.286], [6.394, 5.417, 10.515], [6.017, 10.262, 15.883], [4.684, 3.591, 20.664], [1.491, 8.288, 14.94], [4.657, 1.193, 14.245], [4.733, 8.345, 17.338], [3.121, 6.277, 18.859], [4.876, 2.506, 17.133], [3.109, 3.467, 18.776], [9.242, 9.926, 18.777], [1.878, 8.894, 19.443], [3.111, 2.058, 15.193], [10.256, 6.973, 14.616], [6.35, 5.514, 13.443]]}, "run_times": ["melt and quench of 2 cells with the learned potential PET-MAD, 64 runs (169 atoms): 2,076 to 7,426 s each on 4 vCPUs (AMD EPYC, Intel Xeon).", "r²SCAN relaxation, 126 runs (169 atoms): 527 to 4,284 s each on 16 vCPUs (AMD EPYC, Intel Xeon).", "HSE06 single point, 4 runs (169 atoms): 1,064 to 1,341 s each on 16 vCPUs (AMD EPYC, Intel Xeon).", "r²SCAN relaxation, with no result as it passed its time limit: 21,604 s on 16 vCPUs (Intel Xeon)."]}